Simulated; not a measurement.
{"formula": "Ca3P", "space_group": "P2_1/m", "property": "magnetic moments under pressure", "method": {"name": "r²SCAN+rVV10, from cells of slightly less and more volume with the shape and atoms relaxed, at 0 K", "program": "dft", "known_error": "In our tests of r²SCAN on three strongly magnetic metals, the net moment's fall with pressure was within 12% of the measured one in two of them, but three times too small in YFe₂, and in 29 crystals whose d ln m/d ln V was 1 or more, another meta-GGA found no magnetic order in half, and typically differed by a factor of two in the rest."}, "notes": ["Its molecules, chains or layers are only weakly bound to one another, so the modulus, and any slope per GPa, is rough."], "caution": "The crystal's structure or ground state is in some doubt; see the notes after the results.", "values": {"log_moment_slope_with_log_volume": -0.47, "hydrostatic_bulk_modulus_GPa": 26.2}, "structure": {"cell": {"a": 7.142, "b": 3.879, "c": 9.905, "beta": 107.23}, "sites": [["Ca", "2e", 0.0329, 0.25, 0.3145], ["Ca", "2e", 0.5732, 0.25, 0.3468], ["Ca", "2e", 0.713, 0.25, 0.9725], ["P", "2e", 0.2841, 0.25, 0.8121]], "relaxed_in": "r²SCAN+rVV10", "starting_structure": "a calculated one from the Alexandria database"}, "ground_state": {"method": "r²SCAN+rVV10", "program": "dft", "energy_above_hull_meV_per_atom": 96, "magnetic_order": "antiferromagnetic"}, "notes_on_the_results": {"notes": ["With 2% less and more volume (steps of 0.02 in ln V), and the shape and atoms relaxed, in the same magnetic order, the pressure changes by +0.54 and −0.50 GPa, which is a bulk modulus of 26.2 GPa. Each 1% of volume changes a by 0.38%, b by 0.21% and c by 0.44%, and the angles too.", "The integral of the spin density's size, which is 0.26 μB per atom, changes by +0.95% when squeezed and by −0.93% when stretched, so d ln m/d ln V is −0.47.", "The remaining notes are on the crystal's structure and ground state.", "DFT often gives a metal weak moments that the real one lacks, so this one's may not be real."]}, "run_times": {"this_property": ["r²SCAN+rVV10 relaxation in a fixed cell, 9 runs (16 atoms, 168 k-points, spin-polarised): from 47 s (1 step) to 2.8 min (4 steps) on 16 vCPUs (Intel Xeon), summing to 14 min."]}}